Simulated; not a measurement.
{"material": "amorphous In₅₄Ga₃₇Hf₉ oxide", "nominal_atomic_percent": {"Ga": 14.54, "Hf": 3.54, "In": 21.22, "O": 60.71}, "how_its_cells_were_made": "The learned potential PET-MAD-S 1.6 cooled 6 melts of about 100 atoms (starting temperature 3100 to 4000 K) at 68 to 87 K/ps, with its pressure corrected to DFT's, to 45% of their starting temperature, and then to 300 K in a few ps. VASP, in r²SCAN+rVV10 without spin, then relaxed each glass's atoms and volume at 0 K. Springs kept the hot anions from pairing. So fast a quench leaves more disorder than a real glass has, and the composition may really crystallise or unmix.", "cells": 6, "density": {"method": "The volume that VASP's r²SCAN+rVV10 gave after the learned potential's quench.", "known_error": "It was 4% from the measured density (root mean square) in 45 oxide glasses and dense films.", "g_per_cm3": 6.61}, "thermal_conductivity": {"method": "Calculated by the harmonic theory of Allen and Feldman, in r²SCAN+rVV10 without spin, by our plane-wave PAW DFT code. That relaxed each cell's atoms again at its volume, to 0.003 eV/Å, and found its force constants by perturbation theory, at 500 eV and Γ. They were interpolated to 4×4×4 wavevectors, with the long-ranged forces of the Born charges. A mode's diffusivity sums its couplings to the others by the heat flux, and we gave that sum's delta function a Gaussian's standard deviation of 1 to 1.1 meV, which is four spacings of the lower half of the modes. The modes have Bose–Einstein statistics, and the structure is frozen at every temperature. Anharmonicity, the long free paths of sound waves, any electrons' heat and a film's interfaces are left out.", "known_error": "It usually reads low, and it failed its check on films. For about 55 bulk oxide glasses at room temperature, it gave a median 0.8 of the measured value, and 0.65 to 1.1 for eight in ten. About a quarter of those were measured as diffusivities, which we multiplied by our own heat capacities. For 19 oxide and nitride films the median was 0.8 too, but that range was 0.5 to 1.6, and it predicted the changes between one laboratory's films no better than assuming none. In–Zn and In–Ga–Zn oxides read 0.45 to 0.75, and no oxide of Hf or Zr could be checked. Other temperatures are nearly unchecked, and the cold values can be much lower still, as Si₃N₄'s was at 100 K.", "numerical_tests": "In tests on three to fourteen oxide cells each, other k-points, a higher cutoff or HSE06 moved the value at 300 K by under 2%. Twice the atoms moved Al₂O₃'s by 2%, and SiO₂'s by −1 ± 8%. VASP's force constants, with our own sum, agreed within 3% in two cells.", "at_300_k_w_per_m_k": 0.797, "its_standard_error_over_the_cells": 0.01, "by_cell_at_300_k_w_per_m_k": {"1": 0.779, "2": 0.85, "3": 0.763, "4": 0.763, "5": 0.815, "6": 0.817}, "thermal_diffusivity_at_300_k_mm2_per_s": 0.316, "by_temperature_w_per_m_k": {"100 K": 0.439, "150 K": 0.581, "200 K": 0.68, "250 K": 0.749, "300 K": 0.797, "400 K": 0.856, "500 K": 0.888, "600 K": 0.907}}, "minimum_thermal_conductivity": {"method": "Cahill and Pohl's formula, for comparison, with the speeds of sound from Voigt's averages of VASP's r²SCAN+rVV10 elastic constants. For those a learned potential proposed how the ions follow a strain.", "known_error": "For about 75 oxides and nitrides, the value at 300 K was a median 1.0 times the measured one, and 0.7 to 1.6 for eight in ten. Such cells' Young's moduli average about a fifth under the measured ones, so the speeds are probably a tenth low.", "longitudinal_and_transverse_speeds_km_per_s": [4.97, 2.57], "at_300_k_w_per_m_k": 0.93, "at_high_temperature_w_per_m_k": 1.0}, "thermodynamics": {"method": "Our harmonic sums over the same r²SCAN+rVV10 modes of our DFT code, at constant volume.", "known_error": "They weren't checked against measurements. They leave out anharmonicity, expansion, the glass transition and the configurational entropy.", "heat_capacity_j_per_g_k": {"100 K": 0.168, "150 K": 0.246, "200 K": 0.306, "250 K": 0.35, "300 K": 0.382, "400 K": 0.423, "500 K": 0.445, "600 K": 0.459}, "vibrational_entropy_at_300_k_j_per_k_and_mole_of_atoms": 21.2, "zero_point_energy_mev_per_atom": 64.6}, "vibrations": {"method": "Our sums over the same harmonic r²SCAN+rVV10 modes and Allen–Feldman diffusivities of our DFT code, with the cells pooled. A participation ratio is 1 where all atoms share a mode's energy equally.", "known_error": "They weren't checked against measurements. In four cells of various glasses, VASP's wavenumbers agreed within about 5 cm⁻¹ (root mean square). So small a cell describes the lowest band poorly, and overstates a localised mode's participation ratio.", "columns": ["per cent of the modes", "their mean diffusivity in mm²/s", "per cent of the conductivity at 300 K", "their mean participation ratio at Γ", "per cent of the infrared intensity at Γ, by the Born charges of every cell"], "by_wavenumber_per_cm": {"0 to 50": [1.8, 0.846, 6.2, 0.22, 0.3], "50 to 100": [8.7, 0.474, 16.6, 0.27, 1.2], "100 to 150": [11.3, 0.408, 18.3, 0.31, 2.2], "150 to 200": [9.7, 0.364, 13.7, 0.37, 3.7], "200 to 250": [9.0, 0.286, 9.6, 0.38, 6.1], "250 to 300": [7.5, 0.233, 6.3, 0.37, 8.4], "300 to 350": [6.8, 0.219, 5.1, 0.32, 8.9], "350 to 400": [6.2, 0.229, 4.5, 0.27, 13.2], "400 to 450": [5.9, 0.265, 4.6, 0.26, 15.0], "450 to 500": [6.0, 0.268, 4.4, 0.27, 11.7], "500 to 550": [6.1, 0.242, 3.7, 0.25, 9.3], "550 to 600": [5.6, 0.225, 2.9, 0.24, 6.8], "600 to 650": [5.4, 0.198, 2.2, 0.21, 5.9], "650 to 700": [4.3, 0.173, 1.4, 0.15, 3.5], "700 to 750": [3.2, 0.102, 0.5, 0.1, 2.3], "750 to 800": [1.7, 0.038, 0.1, 0.04, 1.2], "800 to 850": [0.6, 0.013, 0.0, 0.02, 0.4]}}, "dielectric_response": {"method": "Perturbation theory in r²SCAN+rVV10 by our DFT code, on a shifted 2×2×2 mesh, with the ions' part from the harmonic modes at Γ. One soft mode can dominate that part in a cell, so these are medians over every cell.", "known_error": "These weren't themselves checked against measurements. In 356 oxide cells both constants were a median 2% above those of a method in VASP, whose static constant erred by about 25% against measured oxides. That one was 1.6 to 1.8 times too high for five of nine films with much La or Zr, and only 0.4 to 0.6 of the four highest measured constants, those of Nb₂O₅, SrTa₂O₆, LaLuO₃ and a bismuth borate.", "electronic_dielectric_constant": 4.13, "static_dielectric_constant": 14.9, "mean_born_charges_e": {"Ga": 2.99, "Hf": 4.86, "In": 3.26, "O": -2.14}}, "run_times": ["r²SCAN+rVV10 relaxation, perturbation theory with a field and Allen–Feldman sums in our DFT code, 6 runs (99 to 102 atoms): 617 to 1,169 s each on 16 vCPUs (AMD EPYC)."]}